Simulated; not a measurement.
{"formula": "TaN", "space_group": "P-62m", "property": "vacancy", "of": {"defect": "N vacancy", "charge": 0}, "method": {"name": "r²SCAN supercell, relaxed in a fixed cell", "program": "dft", "known_error": "In 25 pure metals the vacancy's energy was 0.3 eV from the measured one on average and up to 1.1 eV off; no alloy or metallic compound was checked, and of magnetic compounds only two oxides, whose O vacancies were 0.3 and 0.9 eV too high."}, "notes": ["It is in a supercell of 72 atoms that repeats every 10.2 Å.", "In the compound the chemical potential of N is at most its element's, and wherever it is lower, the vacancy costs less by as much.", "The values leave out spin–orbit coupling."], "structure": {"cell": {"a": 5.2, "c": 2.91}, "sites": [["Ta", "1a", 0, 0, 0], ["Ta", "2d", "1/3", "2/3", 0.5], ["N", "3f", 0.3925, 0, 0]], "relaxed_in": "r²SCAN", "starting_structure": "a measured one from the Crystallography Open Database"}, "values": {"formation_energy_with_its_atom_put_in_its_element_eV": 3.81, "the_same_with_no_atom_moved_eV": 3.96, "element_as": "N₂ molecules", "change_of_net_moment_muB": 0.0}, "ground_state": {"method": "r²SCAN", "program": "dft", "energy_above_hull_meV_per_atom": 0, "magnetic_order": "none"}, "notes_on_the_results": {"notes": ["Relaxing moves the nearest atoms: 5 Ta by up to 0.10 Å inwards.", "A learned potential (PET-OMat) gave DFT its first guess, and found no other low minimum by pushing the atoms around this vacancy."]}, "run_times": {"this_property": ["The learned potential PET-OMat, relaxations of a supercell with a vacancy (71 atoms, 1 defect position): 39 s on 16 vCPUs (AMD EPYC).", "r²SCAN relaxation in a fixed cell, 2 runs (3×3×3 k-mesh): 2.2 min (71 atoms, 4 steps) and 7.1 min (72 atoms, 5 steps) on 16 vCPUs (AMD EPYC).", "r²SCAN single point, 4 runs (71 atoms): from 39 s (3×3×3 k-mesh) to 8.5 min (3×3×3 k-mesh, spin-polarised) on 16 vCPUs (AMD EPYC), summing to 17 min.", "r²SCAN single point, 2 runs (6 atoms): 4 s (324 k-points) and 16 s (2,592 k-points) on 4 vCPUs (AMD EPYC).", "Together these used 7.2 vCPU-hours.", "Its runs, timed or not, include those on the perfect crystal, but not any shared ones behind its element's energy."]}}